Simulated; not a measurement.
{"formula": "Bi2MgSe4", "space_group": "R-3m", "property": "point defect", "of": {"defect": "N on Se's site", "site": ["Se", "6c", 0, 0, 0.1296]}, "method": {"name": "HSE06 supercell at one k-point, with the atoms held where r²SCAN+rVV10 left them after a search in PBEsol, and corrected for its size", "program": "VASP 6.6.1, with our DFT code for the band gap and the permittivities, and pydefect 0.10.1 for the correction"}, "notes": ["Only the nearest neighbours are listed, so longer bonds may be left out.", "A shallow level's depth isn't the hybrid's own, since the model takes its mass and permittivity from the study in r²SCAN.", "The remaining notes are on the crystal's structure and ground state.", "The ground state's two gaps alone don't show whether spin–orbit coupling has inverted the bands.", "Without spin–orbit coupling, the gap in r²SCAN+rVV10 of a compound of Pb, Bi or Po can be far wider than the real one, as it is in PbTe and Bi₂Te₃.", "With spin–orbit coupling a gap in r²SCAN+rVV10 is usually too narrow, unless the bands are inverted, so it needn't be nearer the real one than the gap without."], "caution": "Some of these results are doubtful; see the notes after them.", "structure": {"cell": {"a": 4.072, "c": 39.001}, "sites": [["Mg", "3a", 0, 0, 0], ["Bi", "6c", 0, 0, 0.4226], ["Se", "6c", 0, 0, 0.1296], ["Se", "6c", 0, 0, 0.2958]], "relaxed_in": "r²SCAN+rVV10", "starting_structure": "a guess, made by putting other elements into a known structure and scaling its cell"}, "values": {"host_band_gap_eV": 1.2, "stable_charges": [0, -1], "transition_levels": [{"charges": "0/-1", "above_valence_band_eV": 0.0, "below_conduction_band_eV": 1.2, "kind": "shallow acceptor"}]}, "ground_state": {"method": "r²SCAN+rVV10", "program": "our DFT code", "energy_above_hull_meV_per_atom": 12, "magnetic_order": "none"}, "notes_on_the_results": {"notes": ["Charges from +1 to −1 were calculated, in a supercell of 49 atoms whose images lie 10.8 Å apart. There, at one mean-value k-point, away from Γ, VASP relaxed nine defect structures with PBEsol, and then, with r²SCAN+rVV10, the best at each charge that the defect held. A relaxation stops, often at its first step in the second functional, once it is predicted to gain under 4 meV more in the first or 8 meV in the second, and that gain is counted. One that runs out of steps may have up to 50 meV left. The size correction (after Kumagai and Oba) uses a static permittivity of 14 to 53 by axis. Of two sites it is on the one that is lowest at a charge of −1, by 0.40 eV in PBEsol. Its other charges were started only there, and on another site its levels may differ.", "VASP then ran HSE06 on two of the defect's structures and on the perfect cell, with the atoms held. Those are the states that were stable in r²SCAN or might become so, and the hybrid hasn't tested any other charge. The valence-band top is the perfect cell's highest level, moved by r²SCAN's step from its k-point to the true top, and the gap of 1.2 eV is HSE06's by our DFT code. These values leave out spin–orbit coupling, which narrows the ground state's gap by 0.65 eV.", "As the Fermi level rises through the gap, the defect's charge goes from 0 to −1. (0/−1) is shallow: no deeper state of its hole was found, and a hydrogen-like model with a calculated band mass of 0.51 free-electron masses binds it by under 0.01 eV. No positive state was found to be stable in the gap.", "Counting from the valence-band top, the study from r²SCAN+rVV10's energies, in the same gap, has (0/−1) shallow, under 0.01 eV from the valence-band top by a hydrogen-like model.", "At a charge of −1, it has 3 Bi at 2.23 Å, where Se had 3 Bi at 2.83 Å, and lies 0.7 Å off the site."], "on_the_method": {"known_error": "Only two deep acceptors' levels were checked, which were 0.06 and 0.13 eV deeper than measured."}}, "run_times": {"this_property": ["Our DFT code, r²SCAN single point, 2 runs (7 atoms): 7 s (64 k-points) and 13 s (256 k-points) on 4 vCPUs (AMD EPYC).", "Our DFT code, r²SCAN single point with band energies, 2 runs (7 atoms, 64 k-points): 6 s (bands at 3 k-points) and 12 s (bands at 48 k-points) on 4 vCPUs (AMD EPYC).", "Our DFT code, HSE06 single point with band energies (7 atoms, 100 k-points, bands at 3 k-points): 56 s on 16 vCPUs (AMD EPYC).", "Our DFT code, r²SCAN single point with band energies (7 atoms, 98 k-points, bands at 4 k-points): 7 s on 4 vCPUs (AMD EPYC).", "Our DFT code, r²SCAN DFPT Γ-point phonons, permittivity and Born charges with their ground state (7 atoms, 128 k-points, 432-point k-mesh for the density and further k-points of its own for the field's response): 67 s on 16 vCPUs (AMD EPYC).", "pydefect, finite-size charge corrections, 11 runs: 2 to 3 s each on 4 vCPUs, summing to 26 s.", "Its runs, timed or not, include those on the perfect crystal, and the semilocal search for the defect's structures."]}}